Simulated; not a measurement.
{"formula": "GeSi7O16", "space_group": "P3_121", "property": "large polarons", "method": {"name": "r²SCAN, by Fröhlich's model and Feynman's solution of it, from the band masses, the Born charges and the vibrations at Γ", "program": "dft", "known_error": "In our tests on six simple semiconductors and halides, the electrons' coupling lay within 20% of the value that follows from measurements in five (listed by Devreese, arXiv:cond-mat/0004497) and was half of it in CuCl (whose measured phonon we took from memory), and holes, edges of d or f bands and compounds of Pb, Bi or Po weren't tested."}, "notes": ["Masses are in electron masses, at the polar phonons' energy from each band edge, and α is the Fröhlich coupling. The model leaves out short-range forces, which can trap a carrier whatever its α.", "The remaining notes are on the crystal's structure and ground state.", "The gap in r²SCAN is typically 20 to 30% too narrow, by our tests."], "structure": {"cell": {"a": 9.863, "c": 10.869}, "sites": [["Ge", "3a", 0.2342, 0, "1/3"], ["Si", "3a", 0.7353, 0, "1/3"], ["Si", "3b", 0.236, 0, "5/6"], ["Si", "3b", 0.7286, 0, "5/6"], ["Si", "6c", 0.2319, 0.5015, 0.3364], ["Si", "6c", 0.2345, 0.501, 0.8372], ["O", "6c", 0.0569, 0.8515, 0.28], ["O", "6c", 0.0657, 0.3689, 0.7857], ["O", "6c", 0.0721, 0.3667, 0.2747], ["O", "6c", 0.0735, 0.8663, 0.7739], ["O", "6c", 0.1336, 0.7057, 0.6092], ["O", "6c", 0.1417, 0.7081, 0.1136], ["O", "6c", 0.2057, 0.6379, 0.3937], ["O", "6c", 0.2106, 0.6373, 0.8961]], "relaxed_in": "r²SCAN", "starting_structure": "an ordered model of a disordered alloy, made by putting other elements into a structure from the Materials Project or the Crystallography Open Database and relaxing it with the learned potential PET-OMat"}, "values": {"electron_frohlich_coupling": 1.79, "electron_polaron_binding_meV": 179, "electron_polaron_mass_m_e": 0.83, "hole_frohlich_coupling": null, "hole_polaron_binding_meV": null, "hole_polaron_mass_m_e": null, "mean_longitudinal_polar_phonon_meV": 98}, "ground_state": {"method": "r²SCAN", "program": "dft", "energy_above_hull_meV_per_atom": 13, "magnetic_order": "none"}, "notes_on_the_results": {"notes": ["ε∞ is 2.44 and ε₀ is 4.65, and 1/ε∞ − 1/ε₀, as a mean over directions, is 0.194. The longitudinal polar modes that screen most lie between 50 and 151 meV. One mean stands for them only roughly.", "Electrons: the conductivity mass is 0.59, and α uses ⟨√m⟩² = 0.57. Summed over the polar modes, α is 1.79, and with a mean phonon of 98 meV the length √(ħ/2mω) is 8.2 Å. The polaron is bound by 179 meV, and its mass is 0.83.", "Holes: the conductivity mass is 28, and α uses ⟨√m⟩² = 14. Summed over the polar modes, α is 8.90, and with a mean phonon of 98 meV the length √(ħ/2mω) is 1.7 Å. The polaron is bound by 1100 meV, and its mass is 2300. With the band's anisotropy, the coupling adds to the polaron's mass, to first order, as α = 11.08 would in a round band. By direction and band, the masses run from about 3.9 to 32 or more, so one mass stands for them only roughly. The polaron's binding and mass are unsure, since so strongly coupled a carrier may well trap itself and hop, which a large polaron's model doesn't describe. None of these numbers for the holes counts as a value, since in some directions their band turns back short of the energy at which its mass is fitted, so that the fitted masses jump from one direction to the next.", "Each band within 0.12 eV of an edge is calculated out to 0.4 Å⁻¹ from it, and interpolated smoothly between the calculated directions. The conductivity mass is from the carriers' mean squared speed in those bands, by Boltzmann's weights. Their kT is set to two fifths of the phonons' energy, so that a parabolic band's current would be carried at that energy.", "For the coupling and the range of masses, a band is taken as a parabola in each direction, which understates α and the polaron's mass where it flattens further out. Where it doesn't reach the phonons' energy, the parabola is fitted where it comes nearest to that, and is rough. In the coupling, a split-off band counts by its Boltzmann factor at 300 K, or is left out if it's over 0.04 eV away and flat in some direction. A polaron's mass is the conductivity mass times the factor that Feynman's whole solution gives for the ellipsoid that best fits its band."]}, "run_times": {"this_property": ["r²SCAN DFPT Γ-point phonons, permittivity and Born charges with their ground state (72 atoms, 18 k-points, 18-point k-mesh for the density and further k-points of its own for the field's response): 7.2 min on 16 vCPUs (AMD EPYC).", "r²SCAN single point with band energies, 3 runs (72 atoms, 18 k-points): from 15 s (bands at 1 k-point) to 95 s (bands at 71 k-points) on 16 vCPUs (AMD EPYC), summing to 2.9 min.", "Together these used 2.7 vCPU-hours."]}}